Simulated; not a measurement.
{"formula": "AuGaSe2", "space_group": "P4_2/m", "property": "Seebeck coefficient against doping and temperature", "of": {"carriers": "electrons"}, "method": {"name": "Boltzmann equation at a constant relaxation time, on r²SCAN's bands with spin–orbit coupling and without rVV10", "program": "The DFT code and BoltzTraP2 26.3.1", "known_error": "In our only tests with gaps over 1 eV in r²SCAN, on three oxides and TiCoSb, whose gaps reach 2.2 eV, it fell short of all 14 measured coefficients, typically by a third."}, "notes": ["BoltzTraP2 interpolated the bands from 177 k-points that symmetry leaves distinct, and misses further points near the edges by about 2 meV.", "Each mass is that of one parabolic band with as many electrons and the same conductivity or Seebeck coefficient.", "The values without an axis are for grains of all orientations side by side.", "While one sign of carrier conducts, the coefficient depends on how the relaxation time changes with energy, and not on its length. The second set of values has scattering in proportion to the density of states, which in doped crystals missed measurements by more, nearly always falling short, and sometimes had the wrong sign.", "Doping only moves the Fermi level in the static crystal's bands, which is crude at 10²¹ per cm³. Phonon drag and polarons are left out, and whether the crystal can be so doped or so heated isn't calculated.", "The remaining notes are on the crystal's structure and ground state.", "The gap in r²SCAN+rVV10 is typically 20 to 30% too narrow, by our tests."], "caution": "Some of these results are doubtful; see the notes after them.", "values": {"net_doping_per_cm3": [1e+18, 1e+19, 1e+20, 1e+21], "seebeck_coefficient_microvolt_per_K": {"300 K": [-453, -261, -109, -40], "600 K": [-569, -374, -196, -79], "900 K": [-643, -446, -258, -112]}, "seebeck_coefficient_with_scattering_by_density_of_states_microvolt_per_K": {"300 K": [-385, -195, -53, -20], "600 K": [-488, -292, -120, -35], "900 K": [-554, -358, -174, -51]}, "seebeck_coefficient_by_axis_microvolt_per_K": {"a": {"300 K": [-453, -261, -107, -36], "600 K": [-565, -369, -190, -69], "900 K": [-633, -435, -247, -97]}, "c": {"300 K": [-453, -261, -116, -49], "600 K": [-583, -388, -213, -97], "900 K": [-669, -472, -285, -138]}}, "conductivity_over_relaxation_time_1e18_per_ohm_m_s": {"300 K": [0.036, 0.35, 3.1, 25], "600 K": [0.031, 0.31, 2.9, 25], "900 K": [0.028, 0.28, 2.7, 24]}, "conductivity_over_relaxation_time_by_axis_1e18_per_ohm_m_s": {"a": {"300 K": [0.041, 0.4, 3.5, 25], "600 K": [0.034, 0.34, 3.2, 25], "900 K": [0.03, 0.3, 2.9, 23]}, "c": {"300 K": [0.027, 0.26, 2.3, 25], "600 K": [0.024, 0.24, 2.3, 25], "900 K": [0.024, 0.24, 2.4, 26]}}, "fermi_level_above_the_conduction_band_bottom_eV": {"300 K": [-0.07, -0.01, 0.09, 0.33], "600 K": [-0.21, -0.08, 0.06, 0.31], "900 K": [-0.37, -0.19, 0.01, 0.29]}, "conductivity_mass_in_electron_masses": {"300 K": [0.78, 0.8, 0.91, 1.1], "600 K": [0.91, 0.92, 0.98, 1.1], "900 K": [1.0, 1.0, 1.0, 1.2]}, "seebeck_mass_in_electron_masses": {"300 K": [0.73, 0.74, 0.86, 1.3], "600 K": [0.9, 0.91, 1.0, 1.4], "900 K": [1.1, 1.1, 1.1, 1.4]}, "highest_power_factor_over_relaxation_time_1e10_W_per_m_K2_s": {"300 K": 4.3, "600 K": 15, "900 K": 30}, "doping_at_that_power_factor_per_cm3": {"300 K": 5e+20, "600 K": 8e+20, "900 K": 1e+21}, "seebeck_coefficient_at_that_power_factor_microvolt_per_K": {"300 K": -55, "600 K": -86, "900 K": -112}, "with_a_coefficient_of_at_least_100_microvolt_per_K": {"highest_power_factor_over_relaxation_time_1e10_W_per_m_K2_s": {"300 K": 3.7, "600 K": 15}, "doping_at_that_power_factor_per_cm3": {"300 K": 1e+20, "600 K": 6e+20}, "seebeck_coefficient_at_that_power_factor_microvolt_per_K": {"300 K": -101, "600 K": -101}}, "gap_of_these_bands_eV": 2.09}, "structure": {"cell": {"a": 5.976, "c": 6.378}, "sites": [["Au", "2c", 0, 0.5, 0], ["Ga", "2e", 0, 0, 0.25], ["Se", "4j", 0.252, 0.1824, 0]], "relaxed_in": "r²SCAN+rVV10", "starting_structure": "a calculated one from the Open Quantum Materials Database"}, "ground_state": {"method": "r²SCAN+rVV10", "program": "dft", "energy_above_hull_meV_per_atom": 81, "magnetic_order": "none"}, "notes_on_the_results": {"notes": ["The bands have a gap of 2.09 eV, against a gap of 2.18 eV without spin–orbit coupling.", "Within 0.3 eV of their bottom, the conduction bands have minima at Γ (one valley).", "The highest power factor is sought among the dopings of 10¹⁷ to 10²¹ per cm³ that give the coefficient the carriers' own sign, and leave the Fermi level within 0.5 eV of the gap. At 900 K it is still rising at one of those limits. At 300 and 600 K its coefficient is under 100 μV/K in size, so the carriers' own conduction of heat would leave a poor thermoelectric.", "The remaining notes are on the crystal's structure and ground state.", "Learned potentials relaxed some other structures of this formula and put them higher, and DFT didn't calculate them, so one may still be lower."]}, "run_times": {"this_property": ["r²SCAN single point, 2 runs (8 atoms): 8 s (36 k-points) and 14 s (200 k-points) on 4 vCPUs (AMD EPYC).", "r²SCAN single point with band energies, 4 runs (8 atoms, 36 k-points): from 9 s (bands at 15 k-points) to 13 s (bands at 33 k-points) on 4 vCPUs (AMD EPYC), summing to 42 s.", "r²SCAN+SOC single point with band energies, 3 runs (8 atoms, 36 k-points): from 15 s (bands at 35 k-points) to 31 s (bands at 120 k-points) on 16 vCPUs (Intel Xeon), summing to 66 s.", "BoltzTraP2, band interpolation and Boltzmann transport (8 atoms, 10 bands, 177 irreducible k-points): 3 s on 4 vCPUs (AMD EPYC).", "BoltzTraP2, band interpolation and search for valleys (8 atoms, 10 bands, 177 irreducible k-points): 2 s on 4 vCPUs (AMD EPYC).", "Together these used 22 vCPU-minutes."]}}